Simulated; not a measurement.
{"formula": "NaPuVF6", "space_group": "P-31c", "property": "band gap", "method": {"name": "HSE06, without phonons or spin–orbit coupling", "program": "dft", "known_error": "We have no test on such magnets, and in our tests on four magnetic dioxides of actinides HSE06 missed the measured gap by 0.3 eV on average."}, "notes": ["The least direct gap is taken within one spin.", "Excitations within a partly filled d shell can absorb light far below this gap.", "Spin–orbit coupling, which is left out, splits a partly filled f shell, and may change this gap markedly.", "The remaining notes are on the crystal's structure and ground state.", "A partly filled 5f shell has several states in r²SCAN, and a calculation can end in one that is up to 0.1 eV per atom above the lowest, with another gap and another ranking of the magnetic orders.", "r²SCAN puts the filled 5f levels of plutonium too high and the empty ones too low, so the real gap may be much wider than r²SCAN's, as it was by 1.5 to 2 eV in our tests of three dioxides.", "r²SCAN+U can choose the wrong magnetic order, or give one to a crystal that really has none."], "caution": "The crystal's structure or ground state is in some doubt; see the notes after the results.", "structure": {"cell": {"a": 5.489, "c": 10.192}, "sites": [["Na", "2c", "1/3", "2/3", 0.25], ["Pu", "2b", 0, 0, 0], ["V", "2d", "2/3", "1/3", 0.25], ["F", "12i", 0.0244, 0.3514, 0.6342]], "relaxed_in": "r²SCAN+U (U = 1 eV on V)", "starting_structure": "a calculated one from the Alexandria database"}, "values": {"band_gap_eV": 2.7, "gap_type": "indirect, but nearly direct", "valence_top_at": "M", "conduction_bottom_at": "Γ", "least_direct_gap_eV": 2.73, "least_direct_gap_at": "Γ", "band_gap_with_spin_orbit_eV": null, "sizes_of_the_largest_moments_within_atomic_spheres_μB": {"Pu": 4.42, "V": 2.28}}, "ground_state": {"method": "r²SCAN+U", "program": "dft", "energy_above_hull_meV_per_atom": 70, "band_gap_eV": 1.03, "band_gap_with_spin_orbit_eV": 1.04, "magnetic_order": "ferromagnetic", "kind_of_order_is_decided_in_this_method": false}, "notes_on_the_results": {"notes": ["Both edges belong to the majority spin.", "HSE06 with spin–orbit coupling isn't set up here for magnets. The change that the coupling makes in r²SCAN+U would leave a gap of 2.71 eV, but what it does to this partly filled shell there needn't hold in HSE06.", "The remaining notes are on the crystal's structure and ground state.", "The ground state's moments on plutonium are the spins alone, without the orbital moments that spin–orbit coupling brings. The real moments on plutonium, and their order, may be quite different, or they may vanish.", "A distortion to a lower symmetry strains the crystal by up to 1.0% and shifts atoms by up to 0.03 Å, which is averaged out in the structure that is given."]}, "run_times": {"this_property": ["HSE06 single point with band energies, 2 runs (18 atoms, 30 k-points, bands at 3 k-points, spin-polarised): 4.2 to 5.2 min each on 16 vCPUs.", "PBEsol+U single point, 2 runs (18 atoms, 12 k-points, spin-polarised): 17 to 31 s each on 4 vCPUs (AMD EPYC).", "PBEsol+U search for the lowest filling of the orbitals (18 atoms, 12 k-points, spin-polarised, light settings): 66 s on 4 vCPUs (Intel Xeon).", "Together these used 2.6 vCPU-hours."]}}